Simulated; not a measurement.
{"formula": "Mn4AuGaC2", "space_group": "P-6m2", "property": "orbital make-up of the electronic states", "method": {"name": "r²SCAN, with Löwdin's projections of the states", "program": "our DFT code", "known_error": "In our tests on 61 crystals, our DFT code and VASP agreed within 0.05 eV on a centre and 1 point on a share nine times in ten, but another choice of orbitals often changes a share by 10 to 60% of itself, and typically moves a centre by 0.1 eV, or by 0.3 for an early metal's d and 0.7 for a metal's p."}, "notes": ["Our DFT code projects the states on free atoms' orbitals, made orthogonal by Löwdin's method, and our own script averages over energy, so counts and shares are approximate.", "A shell's centre is the mean energy of the middle 80% of its filled states, over all its element's atoms, and its marks are the means around their 10% and 90% points. Its count includes its share of the bonds, so a formally empty shell has one too.", "Energies are from the Fermi level, and states are counted down to −12 eV, or −17 for Ga 4s, Ga 4p and C 2p. A shell may have gaps between its marks, so its centre is a mean and needn't be a level. Weight in a distant band can pull a mark far out, and the centre too.", "Densities of states are of both spins, and are converged to about 5%, except beside narrow peaks and in dips. Those at the Fermi level are averaged over about 0.1 eV, so beside a steep edge they take in its tail.", "The rest of the states lies in shells that aren't named, such as most elements' outer s, or in no orbital, as between the atoms. Most metals' empty p shells aren't projected on, so their neighbours' counts and shares take in part of that weight.", "These states are calculated without spin–orbit coupling, which would split Au 5d.", "The remaining notes are on the crystal's structure and ground state.", "r²SCAN can give a metal moments that are too large, or that the real one lacks, and can choose the wrong order."], "values": {"filled_shells": {"Mn 3d": {"electrons_per_atom": 5.6, "centre_eV": -3.1, "lower_mark_eV": -5.8, "upper_mark_eV": -1.2}, "Au 5d": {"electrons_per_atom": 9.7, "centre_eV": -4.86, "lower_mark_eV": -6.4, "upper_mark_eV": -2.7}, "Ga 4s": {"electrons_per_atom": 1.2, "centre_eV": -6.92, "lower_mark_eV": -10.1, "upper_mark_eV": -3.1}, "Ga 4p": {"electrons_per_atom": 2.4, "centre_eV": -3.97, "lower_mark_eV": -8.7, "upper_mark_eV": -1.2}, "C 2p": {"electrons_per_atom": 3.4, "centre_eV": -5.41, "lower_mark_eV": -7.2, "upper_mark_eV": -3.1}}, "states_at_the_fermi_level_per_eV_per_atom": 0.14, "mean_states_per_eV_per_atom_in_ranges_from_the_fermi_level": {"−1.5 to 0 eV": 0.39, "−0.3 to 0 eV": 0.099, "0 to 0.3 eV": 0.73, "0 to 1.5 eV": 0.61}, "shares_at_the_fermi_level_percent": {"Mn 3d": 76, "C 2p": 9, "Ga 4p": 4, "Au 5d": 2, "the rest": 9}, "states_at_the_fermi_level_per_eV_per_atom_of_its_element": {"Mn 3d": 0.22, "Au 5d": 0.023, "Ga 4s": 0.005, "Ga 4p": 0.041, "C 2p": 0.049}}, "structure": {"cell": {"a": 2.92, "c": 12.78}, "sites": [["Mn", "2g", 0, 0, 0.3395], ["Mn", "2h", "1/3", "2/3", 0.1736], ["Au", "1a", 0, 0, 0], ["Ga", "1d", "1/3", "2/3", 0.5], ["C", "2i", "2/3", "1/3", 0.2563]], "relaxed_in": "r²SCAN", "starting_structure": "a calculated one from the Open Quantum Materials Database"}, "ground_state": {"method": "r²SCAN", "program": "our DFT code", "energy_above_hull_meV_per_atom": 72, "magnetic_order": "antiferromagnetic"}, "notes_on_the_results": {"notes": ["Within 1.5 eV of the Fermi level the density of states, per eV and atom and averaged over about 0.1 eV, is highest (0.93) at +0.20 eV. It stays above half of that from +0.08 to +0.38 eV. Within 1.5 eV of the Fermi level it is lowest (0.083) at −0.15 eV."]}, "run_times": {"this_property": ["Our DFT code, r²SCAN single point with density of states (8 atoms, 588 k-points, 4,056-point k-mesh for the density of states, spin-polarised): 63 s on 16 vCPUs (AMD EPYC)."]}}